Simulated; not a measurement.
{"formula": "Sr2CaTi3O9", "space_group": "Pm", "property": "relaxed structure and formation energy", "method": {"name": "r²SCAN", "program": "dft", "known_error": "On oxides and halides in our tests, it missed measured formation enthalpies by 0.07 eV per atom and volumes by 1% on average. Its competing phases and elements may have used any of our builds. Put on one zero, their energies agreed within 0.13 meV per atom in nine of ten, but about one magnetic run in fifty ended in another state."}, "notes": ["A learned potential took the relaxation's first steps, and DFT finished it. No distortion of lower symmetry was looked for, except any that an order of spins or orbitals brings, so the crystal may be unstable against one.", "The hull is built from a list of measured and predicted phases of these elements, in the same method. Most of those were relaxed by a learned potential and then loosely by DFT, which in a few left the potential's cell as it was.", "In our tests the cohesive energies of 22 transition metals missed by 0.4 eV per atom on average, and a compound carries its elements' errors in proportion.", "A label such as Sr1 counts that element's sites, in the structure's order.", "The formation energy is relative to fcc Sr (ferromagnetic in r²SCAN, unlike the real metal; the moments lower that metal by about 8 meV per Sr atom), fcc Ca, ω-Ti (lower in r²SCAN than its usual form) and O₂ molecules.", "The relaxed crystal is itself among the listed phases, one from the Materials Project.", "The gap in r²SCAN is typically 20 to 30% too narrow, by our tests."], "caution": "Some of these results are doubtful; see the notes after them.", "values": {"formation_energy_eV_per_atom": -3.44, "energy_above_hull_meV_per_atom": 11, "cohesive_energy_eV_per_atom": 6.46, "band_gap_eV": 2.6, "density_g_per_cm3": 4.75, "volume_Å3_per_atom": 11.73, "magnetic_order": "none", "dimensions_of_bonding": 3, "is_polar": true, "nearest_neighbours_Å": {"Ti–O": 1.86, "Ca–O": 2.41, "Sr–O": 2.48}, "neighbours": {"Sr1, Sr2, Sr3, Sr4 and Sr5": "12 O at 2.48 to 3.12 Å [SrO₁₂ cuboctahedron]", "Ca1 and Ca2": "12 O (8 at 2.41 to 2.64 and 4 at 3.09 to 3.16 Å) [distorted CaO₁₂ cuboctahedron]", "Ca3": "12 O at 2.45 to 3.08 Å [CaO₁₂ cuboctahedron]", "Ti1, Ti2, Ti3, Ti4, Ti5 and Ti6": "6 O at 1.86 to 2.10 Å [TiO₆ octahedron, uneven bonds, angles 84 to 96°]", "O1, O2, O5 and O12": "2 Ti at 1.97 to 1.98 Å (163 to 168° apart) and 4 Sr at 2.51 to 3.00 Å", "O3 and O4": "2 Ti at 1.92 to 1.93 Å (154 to 158° apart) and 4 Ca (2 at 2.41 to 2.46 and 2 at 3.09 to 3.16 Å)", "O6 and O11": "2 Ti at 1.88 to 2.10 Å (163 to 165° apart), 2 Ca at 2.48 to 2.59 Å and 2 Sr at 2.78 to 3.12 Å", "O7, O8, O9, O10, O15 and O16": "2 Ti at 1.87 to 2.06 Å (164 to 173° apart), 1 Ca at 2.51 to 2.78 Å and 3 Sr at 2.54 to 3.07 Å", "O13": "2 Ti at 1.94 and 1.95 Å (161° apart), 2 Ca at 2.45 and 3.08 Å and 2 Sr at 2.53 and 2.99 Å", "O14": "2 Ti at 1.86 and 2.07 Å (159° apart), 2 Sr at 2.49 and 2.76 Å and 1 Ca at 2.64 Å", "O17 and O18": "2 Ti at 1.91 to 1.98 Å (165 to 167° apart), 3 Sr at 2.56 to 2.81 Å and 1 Ca at 3.03 to 3.04 Å", "O19": "2 Ti at 1.88 and 2.04 Å (159° apart), 2 Sr at 2.48 and 2.84 Å and 1 Ca at 2.59 Å", "O20": "2 Ti at 1.95 Å (164° apart), 2 Ca at 2.49 and 3.02 Å and 2 Sr at 2.73 and 2.81 Å"}, "shortest_distances_of_other_pairs_Å": {"Ca–Ti": 3.23, "Sr–Ti": 3.28, "Ti–Ti": 3.76, "Sr–Ca": 3.8, "Ca–Ca": 3.85, "Sr–Sr": 3.87}, "lowest_mixture_of_other_formulas": [{"formula": "SrTiO3", "space_group": "I4/mcm", "share_of_atoms": 0.667, "formation_energy_eV_per_atom": -3.454, "structure_is_from": "the Materials Project"}, {"formula": "CaTiO3", "space_group": "Pnma", "share_of_atoms": 0.333, "formation_energy_eV_per_atom": -3.447, "structure_is_from": "the Materials Project"}], "energy_above_that_mixture_meV_per_atom": 11}, "structure": {"cell": {"a": 5.505, "b": 23.207, "c": 5.51, "beta": 90.13}, "sites": [["Sr", "1a", 0, 0, 0], ["Sr", "1a", 0.5006, 0, 0.5041], ["Sr", "2c", 0.0015, 0.334, 1.0004], ["Sr", "2c", 0.0055, 0.1672, 0.0162], ["Sr", "2c", 0.5019, 0.3328, 0.5019], ["Ca", "1b", 0.0068, 0.5, 0.0478], ["Ca", "1b", 0.4974, 0.5, 0.5475], ["Ca", "2c", 0.4984, 0.1668, 0.5335], ["Ti", "2c", 0.5025, 0.0846, 0.0165], ["Ti", "2c", 0.5023, 0.2499, 0.0145], ["Ti", "2c", 0.5066, 0.419, 0.024], ["Ti", "2c", 0.9967, 0.4186, 0.5229], ["Ti", "2c", 0.9981, 0.0841, 0.5131], ["Ti", "2c", 0.9992, 0.2502, 0.513], ["O", "1a", 0.0429, 0, 0.4892], ["O", "1a", 0.4657, 0, 0.0147], ["O", "1b", 0.5698, 0.5, 0.9794], ["O", "1b", 0.9382, 0.5, 0.4888], ["O", "2c", 0.0464, 0.3345, 0.4963], ["O", "2c", 0.2239, 0.4282, 0.7799], ["O", "2c", 0.2438, 0.0896, 0.7629], ["O", "2c", 0.2492, 0.2438, 0.7582], ["O", "2c", 0.2752, 0.2397, 0.2669], ["O", "2c", 0.2796, 0.0949, 0.2713], ["O", "2c", 0.286, 0.4298, 0.2798], ["O", "2c", 0.4621, 0.3343, 0.0109], ["O", "2c", 0.547, 0.1671, 0.9762], ["O", "2c", 0.7279, 0.4092, 0.7234], ["O", "2c", 0.7436, 0.0755, 0.7356], ["O", "2c", 0.7487, 0.2586, 0.7407], ["O", "2c", 0.7706, 0.256, 0.2371], ["O", "2c", 0.7747, 0.0789, 0.2321], ["O", "2c", 0.7823, 0.4113, 0.2224], ["O", "2c", 0.95, 0.1671, 0.5083]], "relaxed_in": "r²SCAN", "before_relaxation": {"source": "a calculated one from the Alexandria database", "space_group": "Pm", "cell": {"a": 5.566, "b": 23.39, "c": 5.581, "beta": 90.57}, "sites": [["Sr", "1a", 0, 0, 0], ["Sr", "1a", 0.4976, 0, 0.5047], ["Sr", "2c", 0.0013, 0.3342, 0.9996], ["Sr", "2c", 0.0059, 0.1672, 0.0197], ["Sr", "2c", 0.4987, 0.3328, 0.5014], ["Ca", "1b", 0.006, 0.5, 0.0499], ["Ca", "1b", 0.4955, 0.5, 0.5492], ["Ca", "2c", 0.4959, 0.1669, 0.5393], ["Ti", "2c", 0.502, 0.0847, 0.0203], ["Ti", "2c", 0.5016, 0.2499, 0.0184], ["Ti", "2c", 0.5055, 0.4192, 0.0256], ["Ti", "2c", 0.9935, 0.4185, 0.5238], ["Ti", "2c", 0.9953, 0.084, 0.516], ["Ti", "2c", 0.9963, 0.2504, 0.5158], ["O", "1a", 0.0452, 0, 0.4846], ["O", "1a", 0.465, 0, 0.0131], ["O", "1b", 0.5718, 0.5, 0.973], ["O", "1b", 0.9383, 0.5, 0.4849], ["O", "2c", 0.0481, 0.3345, 0.4912], ["O", "2c", 0.2237, 0.428, 0.777], ["O", "2c", 0.2424, 0.0898, 0.7618], ["O", "2c", 0.2465, 0.2436, 0.758], ["O", "2c", 0.282, 0.239, 0.2666], ["O", "2c", 0.2855, 0.0955, 0.2703], ["O", "2c", 0.2909, 0.4304, 0.2768], ["O", "2c", 0.4616, 0.3342, 0.0097], ["O", "2c", 0.55, 0.1671, 0.9702], ["O", "2c", 0.7286, 0.4087, 0.7178], ["O", "2c", 0.7432, 0.075, 0.7291], ["O", "2c", 0.7468, 0.259, 0.7328], ["O", "2c", 0.7761, 0.2561, 0.2291], ["O", "2c", 0.7794, 0.0788, 0.2254], ["O", "2c", 0.7856, 0.4115, 0.2165], ["O", "2c", 0.9491, 0.1671, 0.5037]]}}, "notes_on_the_results": {"notes": ["Through its 12 O, each Sr shares faces with 2 to 6 Sr, 0 to 4 Ca and 8 Ti, and corners with 4 to 12 Sr and 0 to 8 Ca. Through their 12 O, Ca1 and Ca2 each share faces with 2 Sr, 4 Ca and 8 Ti, and corners with 8 Sr and 4 Ca. Through its 12 O, Ca3 shares faces with 6 Sr and 8 Ti, and corners with 8 Sr and 4 Ca. Through their 6 O, Ti1, Ti2, Ti5 and Ti6 each share faces with 6 Sr and 2 Ca, and corners with 6 Ti (Ti–O–Ti 161 to 173°). Through their 6 O, Ti3 and Ti4 each share faces with 4 Sr and 4 Ca, and corners with 6 Ti (Ti–O–Ti 154 to 166°).", "Another structure of this formula, one from the Materials Project in space group P1, is level with the crystal, and has nearly the same volume.", "No moments survive from a start with parallel spins.", "Whether the band gap is direct is left open, since the calculated cell is nearly 3 copies of a smaller one, whose bands it folds together."]}, "run_times": {"relaxation_and_ground_state": ["The learned potential PET-MAD, first guess at the structure, which DFT may not use (60 atoms): 30 s on 4 vCPUs (AMD EPYC).", "r²SCAN single point, 2 runs (60 atoms): 30 s (15 k-points, spin-polarised) and 46 s (50 k-points) on 16 vCPUs (AMD EPYC).", "r²SCAN relaxation (60 atoms, 15 k-points, 8 steps): 40 s on 16 vCPUs (AMD EPYC).", "r²SCAN single point with band energies, 2 runs (60 atoms, 15 k-points): 41 s (bands at 21 k-points) and 85 s (bands at 63 k-points) on 16 vCPUs (AMD EPYC).", "Together these used 67 vCPU-minutes."]}}